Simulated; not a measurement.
{"material": "amorphous SiO₂/largely crystalline HfO₂ with an oxide layer of 75% Dy and 25% Sn", "family": "dipole layers between amorphous silica and largely crystalline hafnia", "design": {"dopant": "Dy", "codopant": "Sn", "share": 25}, "added_cations_1e14_per_cm2": {"Dy": 5.44, "Sn": 1.81}, "method": "Learned potentials made this structure. NEP89 quenched the two films, and PET-MAD relaxed them, and then, with every mass set to 25 u, melted the middle of the stack at 5000 K, held it at 3200 K for 4.5 ps, cooled it to 1400 K in 9 ps and then to 100 K, and relaxed it. r²SCAN in our DFT code at 500 eV (PAW, Γ point, dipole correction) then relaxed it for up to 12 steps, towards 0.12 eV/Å. Atoms tagged 0 stayed where the potentials put them, and those tagged 2 moved as one body. The undoped stacks' and crystalline oxides' values were calculated beforehand in our DFT code, with the same PAW files. A threshold shift is the vacuum step of a blank, which is the same stack with a layer of HfO₂, less this stack's. The learned potential is poor for open 4f shells, so it melted Y in place of Dy, and only the DFT relaxation tells the two apart. There Dy is trivalent, with its 4f electrons held in the core, so their levels are left out of the gap.", "check_against_measurements": "This method missed its check: for six elements, differences between mean shifts were 0.32 V off, where 0.25 was allowed and predicting no change gives 0.44. That supports a large change's direction, and not its size. The other quantities are unchecked. Measured with Dy alone, in other stacks: about −0.25 V from a 1 nm cap, of which an unknown share reached the interface (Van Elshocht et al., Journal of Vacuum Science and Technology B 27, 209, 2009). No measured shift was compared for Sn.", "limits": "There is no silicon channel, gate metal or fixed charge, and the layer was put at the interface by hand. The potentials have no explicit long-range electrostatics. PET-MAD's energies favour large dipoles more than r²SCAN's do, so it probably exaggerates differences between layers. The slab's free faces can set its gap. The melt's height is fixed by an assumed volume for each oxide, which the added thickness mostly repeats.", "note": "This is one small glass. Its step scatters from glass to glass by 0.6 to 1.2 V, depending on the layer, so only the mean of many is a prediction. A state's shares are as our DFT code divides it among the atoms, and another division would give other shares.", "caution": "Some of these results are doubtful; see the notes after them.", "zero_of_the_shifts": "The blank only adds HfO₂ to HfO₂, which should shift nothing, yet its vacuum step lies 0.26 ± 0.05 V from that of the stack with no layer, for an unknown cause. So the zero of these shifts is unsure by about that much, and those from the blank were mostly more negative than the measured ones. This layer's mean shift is negative from the blank and positive from the stack with no layer, so the calculation doesn't show which way it moves a threshold.", "threshold_shift_of_all_cells_V": {"mean": -0.245, "standard_error": 0.073, "cells": 123, "mean_from_the_stack_with_no_layer": 0.01}, "r2SCAN": {"vacuum_step_hafnia_less_silica_eV": -0.735, "slab_gap_eV": 2.293, "highest_filled_state_shares": {"O": 0.96, "Si": 0.0, "Hf": 0.04, "Dy": 0.0, "Sn": 0.0}, "lowest_empty_state_shares": {"O": 0.56, "Si": 0.06, "Hf": 0.0, "Dy": 0.01, "Sn": 0.37}, "threshold_shift_V": -1.264, "largest_force_left_eV_per_angstrom": 0.087, "dopants": {"Dy": {"effective_coordination_number": 4.96, "oxygen_bond_angstrom": 2.243, "share_of_its_oxygens_on_Si": 0.5, "share_of_its_oxygens_on_Hf": 0.5}, "Sn": {"effective_coordination_number": 4.46, "oxygen_bond_angstrom": 1.994, "share_of_its_oxygens_on_Si": 0.56, "share_of_its_oxygens_on_Hf": 0.33}}, "Si_O_Si_bridges": 40, "oxygens_on_one_Si": 16, "O_O_bonds": 0}, "HSE06_on_that_structure": {"vacuum_step_hafnia_less_silica_eV": -0.836, "slab_gap_eV": 3.444}, "structure_from_the_learned_potentials": {"cell_angstrom": [10.5, 10.5, 29.0], "elements": "O O O O Si O O Si O O O Si O O Si O O Si O O O O O O O O O O Si O Si O Si O O Si O Si O O O O Si O Si O O Si O O Si Si Si O O Si O O O O O Si Si O Si Si O Si Si Si O O O O O O O O O O O Hf Hf O Hf Hf O O O O O O O O O O O O O Hf O Hf O Hf O O O Hf O O O O Hf O O O O O Hf O Hf O Hf Hf Hf Hf Hf Hf Hf Hf O O O Hf Hf O O Hf O O O Hf O Hf Dy Sn O O O O Dy O O O Dy O O O Dy O O Dy Sn Dy O", "tags": "101111010100111100110011010010011000100010010101010101110000000101001001112111112221212111222121222222121211122211112212112111112122122222221112111111111111111111111", "positions_angstrom": [[1.027, 2.118, 9.657], [8.316, 8.392, 5.334], [6.307, 4.698, 10.721], [5.493, 8.791, 13.54], [1.85, 6.963, 15.08], [9.376, 6.218, 9.837], [6.318, 6.711, 5.155], [4.966, 3.794, 10.272], [1.421, 1.264, 5.409], [6.24, 0.075, 10.31], [6.534, 1.057, 5.834], [5.37, 5.598, 5.847], [3.2, 8.861, 11.422], [4.191, 4.898, 9.344], [9.043, 1.049, 12.868], [0.743, 4.075, 11.598], [9.181, 1.003, 5.476], [1.27, 0.757, 8.706], [5.387, 2.477, 9.362], [9.813, 1.854, 11.67], [0.269, 9.429, 5.61], [5.67, 9.144, 5.642], [10.207, 7.596, 11.69], [3.367, 7.38, 9.17], [2.613, 5.385, 7.45], [7.585, 7.01, 11.597], [7.86, 4.992, 8.012], [8.038, 2.604, 7.192], [6.225, 5.998, 11.673], [3.978, 0.631, 5.61], [2.709, 4.539, 6.066], [8.35, 8.698, 9.859], [3.581, 7.392, 10.787], [3.137, 3.019, 6.363], [5.168, 0.045, 7.908], [8.206, 8.943, 8.234], [1.43, 10.129, 9.886], [0.126, 0.5, 5.993], [1.202, 4.577, 5.474], [2.591, 0.856, 7.779], [5.051, 1.242, 14.034], [9.595, 8.329, 7.656], [6.825, 8.054, 5.917], [5.156, 7.14, 11.091], [2.78, 1.459, 6.278], [4.125, 3.397, 11.589], [8.992, 4.563, 5.672], [8.914, 7.432, 10.745], [10.44, 6.802, 5.682], [7.56, 1.804, 13.118], [10.389, 5.257, 6.154], [2.662, 10.371, 10.968], [3.793, 6.082, 8.291], [9.864, 1.193, 14.246], [9.388, 3.646, 9.775], [6.663, 1.469, 14.409], [3.939, 5.173, 5.178], [8.042, 10.459, 7.669], [7.034, 8.044, 7.546], [0.086, 0.824, 7.605], [4.993, 6.322, 7.248], [9.786, 8.22, 6.04], [7.77, 4.099, 6.662], [2.53, 0.556, 12.439], [9.235, 4.966, 8.881], [5.194, 0.831, 9.381], [6.305, 4.276, 6.004], [5.329, 0.082, 6.284], [0.01, 2.894, 10.672], [7.97, 1.132, 6.557], [10.423, 5.112, 7.789], [2.659, 6.317, 11.536], [7.479, 9.543, 18.394], [3.902, 3.563, 20.237], [5.75, 7.046, 23.79], [0.828, 3.073, 17.566], [3.754, 0.645, 10.114], [9.21, 3.994, 15.56], [4.166, 10.207, 20.238], [0.301, 0.521, 17.095], [8.513, 1.794, 22.028], [1.793, 8.791, 23.417], [4.379, 0.042, 22.317], [5.187, 0.8, 18.259], [9.626, 3.544, 22.317], [9.917, 5.223, 19.509], [5.791, 5.289, 21.834], [1.92, 0.802, 19.423], [9.663, 0.102, 19.997], [3.325, 9.014, 18.153], [8.192, 7.04, 23.843], [2.94, 0.042, 23.841], [3.264, 5.293, 22.029], [6.575, 3.938, 18.6], [0.499, 7.044, 23.789], [3.346, 2.605, 17.786], [5.75, 3.542, 23.792], [0.542, 8.79, 21.832], [2.94, 3.542, 23.845], [1.792, 5.292, 23.417], [8.191, 0.041, 23.841], [7.045, 8.791, 23.418], [5.749, 8.532, 16.677], [1.793, 1.79, 23.417], [3.242, 7.202, 20.255], [0.541, 5.293, 21.83], [9.26, 8.134, 17.195], [5.446, 9.202, 18.619], [9.444, 7.097, 20.152], [3.263, 1.793, 22.028], [8.515, 8.791, 22.028], [8.512, 5.293, 22.027], [2.387, 4.005, 16.602], [8.925, 5.274, 17.846], [3.89, 3.545, 15.329], [1.56, 5.868, 16.232], [8.191, 3.544, 23.844], [5.791, 1.784, 21.835], [5.814, 5.67, 18.193], [0.54, 1.783, 21.833], [2.963, 5.314, 19.781], [8.93, 2.14, 17.592], [7.043, 1.79, 23.419], [9.303, 8.816, 19.103], [3.77, 1.665, 19.479], [10.332, 2.281, 15.841], [10.5, 1.695, 18.985], [7.637, 9.088, 16.304], [4.378, 3.543, 22.321], [7.74, 3.623, 16.997], [2.94, 7.042, 23.842], [5.791, 8.79, 21.834], [0.852, 8.784, 18.718], [9.629, 0.043, 22.316], [7.043, 5.292, 23.419], [3.263, 8.792, 22.027], [0.5, 3.544, 23.786], [4.378, 7.044, 22.318], [5.751, 0.043, 23.79], [0.499, 0.042, 23.789], [9.797, 3.343, 20.104], [2.411, 9.058, 19.997], [5.903, 7.347, 19.216], [9.629, 7.043, 22.315], [3.576, 9.539, 13.894], [0.82, 5.994, 12.028], [6.625, 2.568, 15.629], [3.859, 5.341, 17.987], [1.251, 5.328, 18.952], [1.476, 3.042, 14.987], [9.432, 6.266, 15.896], [7.207, 0.157, 15.192], [1.208, 8.398, 15.531], [3.351, 7.284, 14.589], [3.277, 2.644, 13.376], [8.682, 10.051, 12.453], [6.614, 5.527, 16.412], [0.765, 6.357, 13.956], [5.684, 6.914, 14.832], [3.086, 0.09, 15.763], [7.865, 7.572, 15.028], [4.617, 1.648, 16.35], [1.746, 9.668, 16.993], [6.795, 9.33, 11.894], [5.964, 5.649, 13.179]]}, "structure_after_r2SCAN": {"cell_angstrom": [10.5, 10.5, 29.0], "elements": "O O O O Si O O Si O O O Si O O Si O O Si O O O O O O O O O O Si O Si O Si O O Si O Si O O O O Si O Si O O Si O O Si Si Si O O Si O O O O O Si Si O Si Si O Si Si Si O O O O O O O O O O O Hf Hf O Hf Hf O O O O O O O O O O O O O Hf O Hf O Hf O O O Hf O O O O Hf O O O O O Hf O Hf O Hf Hf Hf Hf Hf Hf Hf Hf O O O Hf Hf O O Hf O O O Hf O Hf Dy Sn O O O O Dy O O O Dy O O O Dy O O Dy Sn Dy O", "tags": "101111010100111100110011010010011000100010010101010101110000000101001001112111112221212111222121222222121211122211112212112111112122122222221112111111111111111111111", "positions_angstrom": [[1.075, 2.139, 9.609], [8.316, 8.392, 5.334], [6.359, 4.715, 10.64], [5.478, 8.75, 13.445], [1.868, 7.008, 14.92], [9.366, 6.209, 9.841], [6.318, 6.711, 5.155], [5.015, 3.802, 10.226], [1.421, 1.264, 5.409], [6.273, 0.081, 10.277], [6.534, 1.057, 5.834], [5.37, 5.598, 5.847], [3.233, 8.853, 11.376], [4.21, 4.902, 9.322], [9.065, 0.985, 12.725], [0.788, 4.069, 11.526], [9.181, 1.003, 5.476], [1.27, 0.757, 8.706], [5.414, 2.479, 9.316], [9.864, 1.802, 11.561], [0.269, 9.429, 5.61], [5.67, 9.144, 5.642], [10.311, 7.638, 11.573], [3.378, 7.396, 9.139], [2.613, 5.385, 7.45], [7.639, 7.023, 11.597], [7.86, 4.992, 8.012], [8.038, 2.604, 7.192], [6.278, 6.005, 11.617], [3.978, 0.631, 5.61], [2.709, 4.539, 6.066], [8.348, 8.703, 9.844], [3.634, 7.392, 10.75], [3.137, 3.019, 6.363], [5.168, 0.045, 7.908], [8.206, 8.943, 8.234], [1.432, 10.118, 9.862], [0.126, 0.5, 5.993], [1.202, 4.577, 5.474], [2.591, 0.856, 7.779], [5.033, 1.189, 13.83], [9.595, 8.329, 7.656], [6.825, 8.054, 5.917], [5.215, 7.148, 11.018], [2.78, 1.459, 6.278], [4.17, 3.396, 11.522], [8.992, 4.563, 5.672], [8.952, 7.463, 10.729], [10.44, 6.802, 5.682], [7.527, 1.663, 12.839], [10.389, 5.257, 6.154], [2.674, 10.351, 10.926], [3.793, 6.082, 8.291], [9.803, 1.245, 14.122], [9.397, 3.633, 9.747], [6.642, 1.434, 14.168], [3.939, 5.173, 5.178], [8.042, 10.459, 7.669], [7.034, 8.044, 7.546], [0.086, 0.824, 7.605], [4.993, 6.322, 7.248], [9.786, 8.22, 6.04], [7.77, 4.099, 6.662], [2.5, 0.529, 12.384], [9.235, 4.966, 8.881], [5.214, 0.839, 9.373], [6.305, 4.276, 6.004], [5.329, 0.082, 6.284], [0.04, 2.892, 10.615], [7.97, 1.132, 6.557], [10.423, 5.112, 7.789], [2.71, 6.298, 11.473], [7.438, 9.493, 18.15], [3.795, 3.645, 19.965], [5.773, 7.083, 23.506], [0.856, 3.143, 17.371], [3.77, 0.64, 10.094], [9.15, 4.108, 15.352], [4.132, 10.227, 19.975], [0.232, 0.617, 16.867], [8.536, 1.832, 21.744], [1.816, 8.829, 23.133], [4.402, 0.08, 22.033], [5.199, 0.813, 18.047], [9.65, 3.582, 22.033], [9.582, 5.276, 19.255], [5.814, 5.326, 21.55], [1.908, 0.854, 19.135], [9.635, 0.16, 19.74], [3.281, 9.049, 17.896], [8.215, 7.078, 23.559], [2.963, 0.079, 23.557], [3.287, 5.33, 21.745], [6.629, 3.892, 18.497], [0.522, 7.082, 23.505], [3.366, 2.609, 17.538], [5.773, 3.579, 23.508], [0.566, 8.828, 21.548], [2.964, 3.579, 23.56], [1.815, 5.329, 23.132], [8.215, 0.079, 23.557], [7.068, 8.828, 23.134], [5.669, 8.647, 16.413], [1.816, 1.827, 23.133], [3.048, 7.189, 19.995], [0.564, 5.33, 21.546], [9.314, 8.249, 16.915], [5.395, 9.199, 18.361], [9.349, 7.175, 19.899], [3.286, 1.831, 21.744], [8.538, 8.829, 21.744], [8.535, 5.33, 21.743], [2.411, 4.035, 16.397], [8.721, 5.416, 17.537], [3.894, 3.533, 15.128], [1.546, 5.933, 16.069], [8.214, 3.581, 23.56], [5.814, 1.821, 21.551], [5.516, 5.48, 18.213], [0.563, 1.821, 21.549], [2.568, 5.338, 19.644], [8.901, 2.296, 17.364], [7.066, 1.828, 23.135], [9.283, 8.88, 18.846], [3.764, 1.708, 19.238], [10.292, 2.41, 15.646], [10.459, 1.769, 18.749], [7.604, 9.065, 16.076], [4.401, 3.581, 22.037], [7.628, 3.728, 16.752], [2.964, 7.079, 23.558], [5.814, 8.827, 21.55], [0.819, 8.869, 18.467], [9.652, 0.08, 22.031], [7.067, 5.329, 23.135], [3.286, 8.83, 21.743], [0.523, 3.581, 23.502], [4.402, 7.081, 22.034], [5.774, 0.081, 23.506], [0.523, 0.08, 23.505], [9.77, 3.392, 19.87], [2.37, 9.098, 19.748], [5.708, 7.294, 18.944], [9.652, 7.08, 22.031], [3.562, 9.521, 13.816], [0.86, 5.994, 11.912], [6.637, 2.565, 15.352], [3.539, 5.291, 17.875], [0.891, 5.526, 18.725], [1.423, 3.155, 14.754], [9.543, 6.328, 15.696], [7.22, 0.125, 14.934], [1.326, 8.5, 15.292], [3.359, 7.236, 14.386], [3.214, 2.62, 13.244], [8.795, 9.958, 12.349], [6.171, 5.42, 16.392], [0.753, 6.408, 13.818], [5.6, 6.855, 14.754], [3.033, 0.218, 15.579], [7.788, 7.437, 14.947], [4.644, 1.638, 16.138], [1.701, 9.792, 16.796], [6.816, 9.352, 11.885], [5.993, 5.612, 13.102]]}, "notes_on_the_results": {"known_limit": "Where our DFT code holds a lanthanide's 4f shell in the core, it uses pslibrary's PAW files with an added f projector. That projector was set by agreement with VASP, so a repeat in VASP isn't wholly independent. "}, "run_times": ["melt and quench of 2 cells with the learned potential PET-MAD, 64 runs (165 atoms): 2,145 to 5,283 s each on 4 vCPUs (AMD EPYC, Intel Xeon).", "r²SCAN relaxation in our DFT code, 126 runs (165 atoms): 118 to 1,327 s each on 16 vCPUs (AMD EPYC, Intel Xeon).", "HSE06 single point in our DFT code, 4 runs (165 atoms): 868 to 1,175 s each on 16 vCPUs (AMD EPYC, Intel Xeon)."]}